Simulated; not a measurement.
{"formula": "Y3Ir4Sn4", "space_group": "Immm", "property": "Mössbauer parameters", "of": {"nucleus": "193Ir"}, "method": {"name": "r²SCAN", "program": "dft", "known_error": "These runs use's own PAW data, which differ from the ground state's."}, "notes": ["Spin–orbit coupling is left out, which can move the gradients at and beside Ir and Sn. In our tests it moved some heavy elements' by next to nothing, and Bi's in Bi₂Se₃ by over half."], "structure": {"cell": {"a": 3.861, "b": 4.58, "c": 26.906}, "sites": [["Y", "2a", 0, 0, 0], ["Y", "4j", 0.5, 0, 0.3546], ["Ir", "4i", 0, 0, 0.2565], ["Ir", "4j", 0.5, 0, 0.0958], ["Sn", "4i", 0, 0, 0.4478], ["Sn", "4j", 0.5, 0, 0.1921]], "relaxed_in": "r²SCAN", "starting_structure": "a guess, made by putting other elements into a known structure and scaling its cell"}, "values": {"sites": {"Ir1": {"isomer_shift_mm_per_s": -0.83, "quadrupole_splitting_mm_per_s": 1.15, "Vzz_1e21_V_per_m2": 6.92, "asymmetry": 0.69, "Vzz_axis": "along c"}, "Ir2": {"isomer_shift_mm_per_s": -0.04, "quadrupole_splitting_mm_per_s": 5.96, "Vzz_1e21_V_per_m2": 37.8, "asymmetry": 0.36, "Vzz_axis": "along a"}}, "mean_isomer_shift_mm_per_s": -0.44}, "ground_state": {"method": "r²SCAN", "program": "dft", "energy_above_hull_meV_per_atom": 196, "magnetic_order": "none"}, "notes_on_the_results": {"notes": ["The parameters are for atoms at rest. Velocities are for the γ ray of 73 keV. The splitting has the sign of eQVzz, for the ground level's tabulated quadrupole moment Q of +751 mb (Stone, IAEA, INDC(NDS)-0833, 2021). A site's number counts its element's sites in the structure's order.", "By Löwdin's projections in the DFT code, Ir1's d orbitals hold 8.20 electrons, and dxy + dx²−y² − (dxz + dyz)/2 − dz² is −0.06, with z along the axis of Vzz; Ir2's d orbitals hold 8.25 electrons, and dxy + dx²−y² − (dxz + dyz)/2 − dz² is −0.10, with z along the axis of Vzz. These counts move charge from anions to cations, so they compare only between sites with like neighbours, and to about 0.03 electron. A positive imbalance makes Vzz more positive, but uneven p orbitals, which aren't counted, often outweigh it.", "The isomer shift is against Ir metal, from the density at the nucleus by a straight line that is fitted to the measured shifts of 7 sites. So few sites make the known error itself unsure, and five of them are complex ions, which we calculated in salts of our own choice."]}, "run_times": {"this_property": ["r²SCAN single point with electric field gradients (11 atoms, 784 k-points): 2.4 min on 4 vCPUs (Intel Xeon).", "r²SCAN single point with electric field gradients on a coarser k-mesh as a check (11 atoms, 392 k-points): 33 s on 4 vCPUs (Intel Xeon).", "r²SCAN single point (11 atoms, 392 k-points): 46 s on 4 vCPUs (AMD EPYC).", "Together these used 15 vCPU-minutes."]}}